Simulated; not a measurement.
{"formula": "ZrCo2Ga3", "space_group": "Cmcm", "property": "relaxed structure and formation energy", "method": {"name": "r²SCAN", "program": "dft", "known_error": "On magnetic metals in our tests, it missed measured formation enthalpies by 0.08 eV per atom and volumes by 2% on average. Its competing phases and elements may have used any of our builds. Put on one zero, their energies agreed within 0.13 meV per atom in nine of ten, but about one magnetic run in fifty ended in another state."}, "notes": ["A learned potential took the relaxation's first steps, and DFT finished it. No distortion of lower symmetry was looked for, except any that an order of spins or orbitals brings, so the crystal may be unstable against one.", "The hull is built from a list of measured and predicted phases of these elements, in the same method. Most of those were relaxed by a learned potential and then loosely by DFT, which in a few left the potential's cell as it was.", "In our tests the cohesive energies of 22 transition metals missed by 0.4 eV per atom on average, and a compound carries its elements' errors in proportion.", "The states at the Fermi level are averaged over about 0.1 eV.", "A label such as Ga1 counts that element's sites, in the structure's order.", "The formation energy is relative to ω-Zr (lower in r²SCAN than its usual form), ferromagnetic fcc Co (lower in r²SCAN than its usual form) and α-Ga.", "Our list of phases has no other structure of this formula, so none was compared.", "r²SCAN puts the magnetic metals Cr, Fe and Co too low in energy beside many of their compounds, so one that has been made can seem unstable, most of all where that element is among its competing phases. In our tests, the formation energies of CoSb, Co₂P, Zr₂Co, HfCo₂, FeGe, FeSi and Cr₃Si lay about 0.1 to 0.2 eV per atom above measured ones, but those of Pt's alloys with Cr or Fe (CrPt₃, FePt, FePt₃ and Fe₃Pt) lay about as far below."], "caution": "Some of these results are doubtful; see the notes after them.", "values": {"formation_energy_eV_per_atom": -0.316, "energy_above_hull_meV_per_atom": 91, "cohesive_energy_eV_per_atom": 4.26, "band_gap_eV": 0.0, "states_at_fermi_level_per_eV_per_atom": 0.49, "unenhanced_sommerfeld_coefficient_mJ_per_K2_per_mol_of_atoms": 1.15, "density_g_per_cm3": 7.94, "volume_Å3_per_atom": 14.58, "magnetic_order": "antiferromagnetic", "kind_of_order_is_decided_in_this_method": true, "net_moment_μB_per_formula_unit": 0.0, "dimensions_of_bonding": 3, "is_polar": false, "nearest_neighbours_Å": {"Co–Ga": 2.35, "Zr–Co": 2.83}, "neighbours": {"Zr": "4 Co at 2.83 Å, 9 Ga (1 at 2.86, 2 at 3.05 and 6 at 3.11 Å) and 2 Zr at 3.21 Å", "Co": "6 Ga (2 at 2.35, 2 at 2.40 and 2 at 2.53 Å), 2 Co at 2.62 Å and 2 Zr at 2.83 Å", "Ga1": "4 Co at 2.40 Å, 4 Ga (2 at 2.59 and 2 at 2.62 Å) and 1 Zr at 2.86 Å", "Ga2": "4 Co (2 at 2.35 and 2 at 2.53 Å), 4 Ga (1 at 2.59, 1 at 2.92 and 2 at 3.00 Å) and 4 Zr (1 at 3.05 and 3 at 3.11 Å)"}, "lowest_mixture_of_other_formulas": [{"formula": "ZrCoGa2", "space_group": "I4mm", "share_of_atoms": 0.489, "formation_energy_eV_per_atom": -0.514, "structure_is_from": "the Materials Project"}, {"formula": "ZrCo6Ga6", "space_group": "Immm", "share_of_atoms": 0.433, "formation_energy_eV_per_atom": -0.286, "structure_is_from": "Alexandria"}, {"formula": "ZrCoGa5", "space_group": "P4/mmm", "share_of_atoms": 0.078, "formation_energy_eV_per_atom": -0.412, "structure_is_from": "the Materials Project"}], "energy_above_that_mixture_meV_per_atom": 91}, "structure": {"cell": {"a": 8.691, "b": 7.681, "c": 5.24}, "sites": [["Zr", "4c", 0, 0.1212, 0.25], ["Co", "8e", 0.2682, 0, 0], ["Ga", "4c", 0, 0.4932, 0.25], ["Ga", "8g", 0.1682, 0.7721, 0.25]], "relaxed_in": "r²SCAN", "before_relaxation": {"source": "a calculated one from the Alexandria database", "space_group": "Cmcm", "cell": {"a": 8.764, "b": 7.753, "c": 5.269}, "sites": [["Zr", "4c", 0, 0.1143, 0.25], ["Co", "8e", 0.2681, 0, 0], ["Ga", "4c", 0, 0.4844, 0.25], ["Ga", "8g", 0.1676, 0.7704, 0.25]]}}, "notes_on_the_results": {"notes": ["DFT often gives a metal weak moments that the real one lacks, so this one's may not be real."]}, "run_times": {"relaxation_and_ground_state": ["The learned potential PET-OMat, first guess at the structure, which DFT may not use (12 atoms): 11 s on 4 vCPUs (AMD EPYC).", "r²SCAN single point, 6 runs (12 atoms): from 19 s (250 k-points, light settings) to 37 s (490 k-points) on 4 vCPUs (Intel Xeon), summing to 2.6 min.", "r²SCAN single point, 19 runs: from 9 s (12 atoms, 576 k-points) to 78 s (24 atoms, 288 k-points, spin-polarised) on 16 vCPUs, summing to 14 min.", "r²SCAN relaxation, 3 runs: from 11 s (12 atoms, 240 k-points, 5 steps) to 80 s (24 atoms, 120 k-points, spin-polarised, 5 steps) on 16 vCPUs, summing to 1.7 min.", "r²SCAN single point with band energies (24 atoms, 288 k-points, bands at 137 k-points, spin-polarised): 2.0 min on 16 vCPUs (Intel Xeon).", "Together these used 4.8 vCPU-hours."]}}